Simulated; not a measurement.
{"formula": "Ti2Co2In", "space_group": "P4/mbm", "property": "magnetic ground state among collinear orders", "method": {"name": "r²SCAN", "program": "dft", "known_error": "On metals of V to Ni other than oxides and halides in our tests, it told rightly whether a magnet has a net moment or is an antiferromagnet in 82 of 96, made strong magnets' net moments 14% too large on average, and gave moments to 13 of 22 that have no magnetic order. Its competing phases and elements may have used any of our builds. Put on one zero, their energies agreed within 0.13 meV per atom in nine of ten, but about one magnetic run in fifty ended in another state."}, "notes": ["The moments are spins alone, and a site's is that within a sphere whose radius is about 0.4 of its atom's shortest bond.", "r²SCAN puts the magnetic metals Cr, Fe and Co too low in energy beside many of their compounds, so one that has been made can seem unstable, most of all where that element is among its competing phases.", "Plain r²SCAN's moments in the antiferromagnetic metals that we tested were about right where the measured ones are large, but 1 to 2 μB too high where those are about 2 μB or less. Plain r²SCAN also gives moments, small or large, to many metals that have no magnetic order."], "caution": "Some of these results are doubtful; see the notes after them.", "values": {"magnetic_order": "antiferromagnetic", "kind_of_order_is_decided_in_this_method": true, "net_moment_μB_per_formula_unit": 0.0, "site_moments_μB": {"Ti": [0.09, -0.09], "Co": [1.04, -1.04]}, "list_of_orders": [{"order": "the ground state's order (spins opposed in none of the Co–Co pairs at 2.58 Å, none at 2.97 Å, all at 3.89 Å, none at 3.93 Å and none at 5.50 Å)", "energy_meV_per_magnetic_atom": -21}, {"order": "spins opposed in all of the Co–Co pairs at 2.58 Å, none at 2.97 Å, half at 3.89 Å, all at 3.93 Å and none at 5.50 Å", "energy_meV_per_magnetic_atom": -8.0}, {"order": "spins opposed in all of the Co–Ti pairs at 2.52 Å, half of the Co–Co pairs at 2.58 Å, none at 2.97 Å, half at 3.89 Å, half at 3.93 Å and half at 5.50 Å", "energy_meV_per_magnetic_atom": -7.6}, {"order": "parallel spins (0.3 μB on Ti and 0.8 μB on Co)", "energy_meV_per_magnetic_atom": 0}]}, "structure": {"cell": {"a": 7.014, "c": 2.99}, "sites": [["Ti", "4g", 0.1598, 0.6598, 0], ["Co", "4h", 0.3693, 0.8693, 0.5], ["In", "2b", 0, 0, 0.5]], "relaxed_in": "r²SCAN", "starting_structure": "a calculated one from the Open Quantum Materials Database"}, "ground_state": {"method": "r²SCAN", "program": "dft", "energy_above_hull_meV_per_atom": 95}, "notes_on_the_results": {"notes": ["By their coarse meshes of k-points, the list's energies can be several meV off.", "Spins are parallel out to 2.99 Å, and opposed in all of the Co–Co pairs at 3.89 Å and in none at 3.96 Å. The spins form (100) layers 1.7 to 1.8 Å apart, two up and two down.", "This is the lowest state found from 12 collinear starts. The list's distances and energies, per Co, are from rougher runs with fewer k-points, on the structure relaxed from parallel spins. With the two compared states relaxed and with the full k-points, this state lies 26 meV per Co below parallel spins. The list leaves out further states, from −5.3 up."]}}